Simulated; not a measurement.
{"formula": "YP5O14", "space_group": "C2/c", "property": "surface energy and band edges", "of": {"face": "(1 1 -1)", "termination": "O, with half a plane of O at 0.59 Å, 2 O at 1.00 Å and PO at 1.55 Å beneath it as cut"}, "method": {"name": "r²SCAN on a slab, with HSE06 for the band edges that are marked so", "program": "dft", "known_error": "In our tests on ten faces, ionisation energies were on average 0.4 eV off in HSE06 and 0.8 in r²SCAN, and up to 1.1 and 1.7 too low (MgO), and seven faces' affinities 0.3 and 0.4 eV off on average, and up to 0.9 and 1.2; the surface energy is untested."}, "notes": ["The cut parts groups that share a corner in the crystal, and leaves the bridging O on only one of them. Such a face may bond again in a way that wasn't found, and lie much lower.", "The band edges are the crystal's own, and leave out the face's states in the gap.", "The cut isn't flat, but goes round some atoms.", "The cut breaks 5.8 Y–O (2.28 to 2.40 Å) and 1.4 P–O (1.64 Å) bonds per nm², for the two new faces together.", "The slab is bare and stoichiometric. A learned potential (PET-OMat) chose its cut and starting positions, from which r²SCAN relaxed it, with its middle held. A reconstruction may have been missed.", "The remaining notes are on the crystal's structure and ground state.", "The gap in r²SCAN is typically 20 to 30% too narrow, by our tests."], "caution": "Some of these results are doubtful; see the notes after them.", "structure": {"cell": {"a": 12.919, "b": 12.791, "c": 12.467, "beta": 91.43}, "sites": [["Y", "4e", 0, 0.0201, 0.25], ["Y", "4e", 0, 0.4684, 0.25], ["P", "8f", 0.0239, 0.3486, 0.5336], ["P", "8f", 0.146, 0.034, 0.9996], ["P", "8f", 0.1488, 0.1683, 0.6029], ["P", "8f", 0.1779, 0.2483, 0.2605], ["P", "8f", 0.1823, 0.3632, 0.8906], ["O", "8f", 0.0239, 0.3983, 0.4273], ["O", "8f", 0.0602, 0.4028, 0.6327], ["O", "8f", 0.0769, 0.0655, 0.087], ["O", "8f", 0.0855, 0.2393, 0.5223], ["O", "8f", 0.0899, 0.1287, 0.693], ["O", "8f", 0.0918, 0.3019, 0.9437], ["O", "8f", 0.113, 0.038, 0.8863], ["O", "8f", 0.1161, 0.1549, 0.2844], ["O", "8f", 0.1291, 0.3491, 0.2322], ["O", "8f", 0.1527, 0.4516, 0.8219], ["O", "8f", 0.1935, 0.0822, 0.5273], ["O", "8f", 0.2419, 0.2731, 0.8348], ["O", "8f", 0.2441, 0.2375, 0.636], ["O", "8f", 0.2496, 0.3966, 0.9916]], "relaxed_in": "r²SCAN", "starting_structure": "a calculated one from the Materials Project", "slab": {"atoms": 240, "thickness_A": 22.2, "surface_cell": {"a": 9.09, "b": 15.3, "gamma": 90.5}}}, "values": {"surface_energy_J_per_m2": 0.77, "ionisation_energy_eV": 9.54, "electron_affinity_eV": 3.24, "ionisation_energy_hse06_eV": 10.42, "electron_affinity_hse06_eV": 2.93, "gap_at_face_eV": 3.35, "filled_surface_states_above_valence_top_eV": 1.49, "empty_surface_states_below_conduction_bottom_eV": 1.45, "tensile_surface_stress_averaged_over_directions_N_per_m": 0.6, "outer_atoms_move_out_from_slab_middle_A": {"O": 0.1}}, "ground_state": {"method": "r²SCAN", "program": "dft", "energy_above_hull_meV_per_atom": 0, "magnetic_order": "none"}, "notes_on_the_results": {"notes": ["Relaxing moves O atoms by up to 2.5 Å, so the values are of a face that has rearranged, and may no longer end as it was cut.", "The face's states suggest that broken P–O bonds are left dangling, and a face that rebonds can have a far lower energy and other band edges.", "The gap is wider than any in our tests, so the band edges may be off by more than in those."]}, "run_times": {"this_property": ["The learned potential PET-OMat, first guess at the structure, which DFT may not use (80 atoms): 27 s on 4 vCPUs (AMD EPYC).", "The learned potential PET-OMat, screening and relaxations of candidate slabs, 6 runs: from 10 s (at most 128 atoms) to 35 min (at most 200 atoms, 9 faces) on 16 vCPUs (AMD EPYC), summing to 58 min.", "r²SCAN relaxation in a fixed cell, 5 runs (4 k-points, cell with vacuum): from 52 s (80 atoms, 7 steps) to 6.8 min (240 atoms, 9 steps) on 16 vCPUs, summing to 14 min.", "r²SCAN single point, 9 runs: from 19 s (80 atoms, 18 k-points) to 3.4 min (240 atoms, 6 k-points, cell with vacuum) on 16 vCPUs (Intel Xeon), summing to 10 min.", "r²SCAN single point with band energies, 4 runs: from 21 s (80 atoms, 9 k-points, bands at 1 k-point) to 7.6 min (240 atoms, 6 k-points, bands at 14 k-points, cell with vacuum) on 16 vCPUs (Intel Xeon), summing to 13 min.", "HSE06 single point with band energies (80 atoms, 9 k-points, bands at 1 k-point): 51 s on 32 vCPUs (Intel Xeon).", "HSE06 single point (160 atoms, 2 k-points, cell with vacuum): 5.6 min on 16 vCPUs (Intel Xeon).", "Together these used 27 vCPU-hours.", "These runs were for 3 cuts of its faces together."]}}